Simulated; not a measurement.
{"formula": "Cr5Te4Se4", "space_group": "C2/m", "property": "band gap", "method": {"name": "HSE06, without phonons or spin–orbit coupling", "program": "dft", "known_error": "In our tests HSE06 left no gap in two magnets that are measured to have one of about 1 eV or more."}, "notes": ["The calculation keeps the crystal's symmetry, so it could miss a gap that needs orbitals or charges to order, or atoms to pair.", "The remaining notes are on the crystal's structure and ground state.", "Without a U, r²SCAN can turn an insulating sulfide or selenide with moments into a metal, as r²SCAN did GaV₄S₈ in our tests, though most such metals had no gap in HSE06 either.", "r²SCAN can give a metal moments that are too large, or that the real one lacks, and can choose the wrong order.", "r²SCAN's large moments on Cr made several metals' volumes over 5% too large in our tests."], "values": {"band_gap_eV": 0.0}, "structure": {"cell": {"a": 12.339, "b": 7.608, "c": 8.438, "beta": 129.86}, "sites": [["Cr", "2a", 0, 0, 0], ["Cr", "4h", 0, 0.2642, 0.5], ["Cr", "4i", 0.265, 0, 0.0112], ["Te", "8j", 0.2112, 0.2498, 0.1932], ["Se", "4i", -0.0008, 0, 0.3012], ["Se", "4i", 0.4823, 0, 0.6859]], "relaxed_in": "r²SCAN", "starting_structure": "a calculated one from the Open Quantum Materials Database"}, "ground_state": {"method": "r²SCAN", "program": "dft", "energy_above_hull_meV_per_atom": 25, "band_gap_eV": 0.0, "band_gap_with_spin_orbit_eV": 0.0, "magnetic_order": "ferromagnetic"}, "notes_on_the_results": {"notes": ["Neither spin has a gap at the Fermi level in HSE06."]}, "run_times": {"this_property": ["HSE06 single point with band energies (13 atoms, 60 k-points, bands at 9 k-points, spin-polarised): 1.8 min on 16 vCPUs (Intel Xeon 6975P-C).", "HSE06 single point with band energies (13 atoms, 60 k-points, bands at 9 k-points, spin-polarised): 64 s on 32 vCPUs (AMD EPYC).", "PBEsol+U single point, 6 runs (13 atoms, 2×2×2 k-mesh, spin-polarised): 6 to 30 s each on 4 vCPUs, summing to 81 s.", "PBEsol+U search for the lowest filling of the orbitals (13 atoms, 2×2×2 k-mesh, spin-polarised, light settings): 2.6 min on 4 vCPUs (Intel Xeon 6975P-C).", "Together these used 79 vCPU-minutes."]}}